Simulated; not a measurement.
{"formula": "La8Ge3PTe4", "space_group": "R-3m", "property": "orbital make-up of the electronic states", "method": {"name": "r²SCAN+rVV10, with Löwdin's projections of the states", "program": "our DFT code", "known_error": "In our tests on 61 crystals, our DFT code and VASP agreed within 0.05 eV on a centre and 1 point on a share nine times in ten, but another choice of orbitals often changes a share by 10 to 60% of itself, and typically moves a centre by 0.1 eV, or by 0.3 for an early metal's d and 0.7 for a metal's p."}, "notes": ["Our DFT code projects the states on free atoms' orbitals, made orthogonal by Löwdin's method, and our own script averages over energy, so counts and shares are approximate.", "A shell's centre is the mean energy of the middle 80% of its filled states, over all its element's atoms, and its marks are the means around their 10% and 90% points. Its count includes its share of the bonds, so a formally empty shell has one too.", "Energies are from the Fermi level, and states are counted down to −12 eV, or −17 for La 5d, Ge 4s, Ge 4p, P 3p, Te 5s and Te 5p. A shell may have gaps between its marks, so its centre is a mean and needn't be a level. Weight in a distant band can pull a mark far out, and the centre too.", "Densities of states are of both spins, and are converged to about 5%, except beside narrow peaks and in dips. Those at the Fermi level are averaged over about 0.1 eV, so beside a steep edge they take in its tail.", "The rest of the states lies in shells that aren't named, such as most elements' outer s, or in no orbital, as between the atoms. Most metals' empty p shells aren't projected on, so their neighbours' counts and shares take in part of that weight.", "The d shell of La is wide enough to take in part of the neighbours' states, so its weight in the filled states and at the Fermi level can be too high.", "The f shell of La is empty in the free atom, so its count is mixed in from other states, and its weight in the filled states and at the Fermi level depends much on the projection.", "These states are calculated without spin–orbit coupling, which would split Te 5p."], "structure": {"cell": {"a": 8.91, "c": 22.354}, "sites": [["La", "6c", 0, 0, 0.2419], ["La", "18h", 0.1662, 0.8338, 0.5741], ["Ge", "9d", 0.5, 0, 0.5], ["P", "3b", 0, 0, 0.5], ["Te", "3a", 0, 0, 0], ["Te", "9e", 0.5, 0, 0]], "relaxed_in": "r²SCAN+rVV10", "starting_structure": "a calculated one from the Alexandria database"}, "values": {"filled_shells": {"La 5d": {"electrons_per_atom": 2.0, "centre_eV": null, "lower_mark_eV": null, "upper_mark_eV": -0.8}, "La 4f": {"electrons_per_atom": 0.1, "centre_eV": -1.76, "lower_mark_eV": -4.7, "upper_mark_eV": -0.6}, "Ge 4s": {"electrons_per_atom": 1.4, "centre_eV": -7.48, "lower_mark_eV": -7.6, "upper_mark_eV": -7.0}, "Ge 4p": {"electrons_per_atom": 3.1, "centre_eV": -1.17, "lower_mark_eV": -2.0, "upper_mark_eV": -0.8}, "P 3p": {"electrons_per_atom": 3.9, "centre_eV": -2.36, "lower_mark_eV": -3.2, "upper_mark_eV": -1.9}, "Te 5s": {"electrons_per_atom": 1.6, "centre_eV": -11.6, "lower_mark_eV": -11.7, "upper_mark_eV": -11.5}, "Te 5p": {"electrons_per_atom": 4.5, "centre_eV": -3.34, "lower_mark_eV": -4.1, "upper_mark_eV": -2.3}}, "states_at_the_fermi_level_per_eV_per_atom": 0.2, "mean_states_per_eV_per_atom_in_ranges_from_the_fermi_level": {"−1.5 to 0 eV": 0.71, "−0.3 to 0 eV": 0.16, "0 to 0.3 eV": 0.28, "0 to 1.5 eV": 0.58}, "shares_at_the_fermi_level_percent": {"La 5d": 74, "Ge 4p": 9, "La 4f": 8, "Te 5p": 5, "P 3p": 1, "the rest": 4}, "states_at_the_fermi_level_per_eV_per_atom_of_its_element": {"La 5d": 0.3, "La 4f": 0.032, "Ge 4s": 0.001, "Ge 4p": 0.094, "P 3p": 0.03, "Te 5s": 0.001, "Te 5p": 0.041}}, "ground_state": {"method": "r²SCAN+rVV10", "program": "our DFT code", "energy_above_hull_meV_per_atom": 0, "magnetic_order": "none"}, "notes_on_the_results": {"notes": ["Part of La 5d lies far down, among the s bands, which pull its lower mark down to −7.5 eV, and can pull its centre too, which comes out at −2.43 eV, so neither is given as a value.", "Within 1.5 eV of the Fermi level the density of states, per eV and atom and averaged over about 0.1 eV, is highest (1.69) at −1.05 eV. It stays above half of that from −1.48 to −0.83 eV. Within 1.5 eV of the Fermi level it is lowest (0.063) at −0.45 eV."]}, "run_times": {"this_property": ["Our DFT code, r²SCAN+rVV10 single point with density of states (16 atoms, 5×5×5 k-mesh, 9×9×9 k-mesh for the density of states): 53 s on 16 vCPUs (AMD EPYC)."]}}